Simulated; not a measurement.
{"formula": "CuInO2", "space_group": "R-3m", "property": "point defect", "of": {"defect": "Cu vacancy"}, "method": {"name": "r²SCAN supercell at one k-point, searched from several starting structures in PBEsol, corrected for its size, and set against HSE06's band edges", "program": "VASP 6.6.1, with our DFT code for the band edges and the permittivity, and pydefect 0.10.1 for the correction", "known_error": "This sort of defect wasn't checked systematically, but donors' levels deeper than 0.1 eV were 0.4 eV from measured ones on average, and anion vacancies' 0.6 eV; formation energies were 0.5 eV off for Schottky and Frenkel pairs, nearly all in halides, and a like calculation of neutral oxygen vacancies was 0.8 eV off."}, "notes": ["Charges from +1 to −1 were calculated, in a supercell of 64 atoms whose images lie 9.6 Å apart. There, at one mean-value k-point, away from Γ, VASP relaxed nine defect structures with PBEsol, and then, with r²SCAN, the best at each charge that the defect held. A relaxation stops, often at its first step in the second functional, once it is predicted to gain under 4 meV more in the first or 8 meV in the second, and that gain is counted. One that runs out of steps may have up to 50 meV left. The size correction (after Kumagai and Oba) uses a static permittivity of 6.7 to 9.0 by axis.", "O₂ is taken as no richer than at 1000 K and 1 bar, and all else is at 0 K.", "The remaining notes are on the crystal's structure and ground state.", "r²SCAN binds monovalent Cu in oxides too weakly against divalent Cu and the metal, by about 0.1 eV for each Cu atom in our test against measurement. So it makes Cu₂O unstable against CuO and Cu, though the real one is stable.", "r²SCAN puts Cu's and Ag's filled d levels too high, so such a compound's gap is typically 0.8 to 1.5 eV too narrow, and can close."], "caution": "Some of these results are doubtful; see the notes after them.", "values": {"host_band_gap_eV": 1.69, "stable_charges": [0, -1], "transition_levels": [{"charges": "0/-1", "above_valence_band_eV": 0.11, "below_conduction_band_eV": 1.58, "kind": "probably a shallow acceptor"}], "formation_energy_with_fermi_level_at_valence_band_top_eV": {"0": 2.09, "-1": 2.2}, "formation_energy_with_fermi_level_in_mid_gap_eV": 1.36, "growth_for_these_energies": {"favours_the_defect": "most", "chemical_potentials_from_elements_at_0_K_eV": {"Cu": 0.0}, "in_equilibrium_with": ["the phases into which the crystal would decompose, in its place", "solid CuO from the Materials Project", "solid In₂O₃ from the Materials Project"]}, "unpaired_electrons": {"0": 1, "-1": 0}}, "structure": {"cell": {"a": 3.307, "c": 17.318}, "sites": [["Cu", "3a", 0, 0, 0], ["In", "3b", 0, 0, 0.5], ["O", "6c", 0, 0, 0.1056]], "relaxed_in": "r²SCAN", "starting_structure": "a measured one from the Crystallography Open Database"}, "ground_state": {"method": "r²SCAN", "program": "our DFT code", "energy_above_hull_meV_per_atom": 21, "magnetic_order": "none"}, "notes_on_the_results": {"notes": ["Aligned by the mean electrostatic potential, HSE06's valence-band top lies 0.78 eV below r²SCAN's, and its conduction-band bottom 0.20 eV above r²SCAN's, whose gap is 0.70 eV with the supercell's settings. Unless it is said below, a deep level stays put while those edges move, so its depth changes by that edge's shift.", "At a charge of 0 the hole has a wide orbital made of the band's own states, so that hole's energy is counted from the valence-band top, and moves with it from r²SCAN to HSE06.", "At a charge of −1, its 2 nearest O (at first 1.83 Å away) move about 0.05 Å outwards. At a charge of 0, with one unpaired electron, its 2 nearest O (at first 1.83 Å away) move about 0.05 Å outwards.", "These energies put the crystal 21 meV per atom above its competing phases of other formulas, which is within the functional's error, so it is taken as level with them, which narrows the chemical potentials' range or fixes them.", "With the Fermi level at the valence-band top, the formation energy is 5.23 eV at a charge of +1. By these runs that charge is never stable, and in a larger cell the defect may not keep it.", "The level (0/−1) is probably shallow, since nearly all of its depth is the correction for the cell's size."]}, "run_times": {"this_property": ["Our DFT code, r²SCAN single point (4 atoms, 196 k-points): 5 s on 4 vCPUs (AMD EPYC).", "Our DFT code, HSE06 single point with band energies (4 atoms, 256 k-points, bands at 2 k-points): 20 s on 16 vCPUs (AMD EPYC).", "Our DFT code, r²SCAN single point with band energies (4 atoms, 432 k-points, bands at 4 k-points): 5 s on 4 vCPUs (AMD EPYC).", "Our DFT code, r²SCAN DFPT Γ-point phonons, permittivity and Born charges with their ground state (4 atoms, 500 k-points, further k-points of its own for the field's response): 23 s on 16 vCPUs (AMD EPYC).", "pydefect, finite-size charge corrections, 8 runs: 2 to 3 s each on 4 vCPUs (AMD EPYC), summing to 17 s.", "Its runs, timed or not, include those on the perfect crystal, and any on an element, but not those behind its hull of competing phases."]}}